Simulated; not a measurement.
{"step": "SiHCl* → SiH* + Cl*", "face": "IrSi(011)", "about": "Part of a network of reactions for the thermal atomic layer deposition of IrSi on itself. The slab was cut from the crystal at rev-vdW-DF2's lattice (a = 5.556, b = 3.295, c = 6.265 Å), and is 7.4 Å thick, with its lowest 50% of atoms held and Si outermost. In rev-vdW-DF2 it had the lowest surface energy, by only 1 to 3%, of 38 endings of 9 low-index faces that aren't polar, each in its smallest cell, at chemical potentials midway between those of the film's equilibria with its two neighbouring solids. In rev-vdW-DF2's tests of this slab with Cl, CO and an adatom, a finer k-mesh than the energies' moved an energy of adsorption by up to 0.03 eV (1.6%), and more held layers by 0.07 eV (4.1%), where the percentages are of those energies' mean size.", "method": "Plane-wave PAW DFT in our DFT code. rev-vdW-DF2 made the structures and vibrations, from starts that learned potentials proposed, and r²SCAN+rVV10, optB88-vdW and RPBE are single points on those structures. optB88-vdW is close kin to rev-vdW-DF2, so their agreement shows little, and RPBE has no dispersion, so it binds large fragments too weakly. A star marks what is adsorbed. Each fragment is alone in its cell on a clean face, where a film that grows is crowded and rough. Energies are electronic, with no zero-point energy unless they say so. The slab is Ir48Si48, with its lowest 48 atoms held, in a cell of 1.57 nm² by 22.5 Å, with a dipole correction. Its k-mesh is 2×2 shifted for structures and 2×2 shifted for energies, which are extrapolated from a Gaussian smearing of 0.2 eV. Each energy had a search for lower electronic states. rev-vdW-DF2's also tested for a magnet, and the other methods have spin only where it found one. Wavenumbers are with the slab held still, so by the reduced mass the stretch of a bond to one of its atoms is too low, by up to about half where that atom is much the lighter. Reactants and products are each at their lowest found, and apart, from runs that aren't among those timed here. Atoms count as bonded within 1.22 times the sum of their covalent radii plus 0.1 Å, and hollows of different stacking aren't told apart.", "search": "The learned potential PET-MAD began 18 scans and 40 guesses with the bonds half made, and refined the lowest, which it also tried at 24 other places. Another learned potential climbed from 32 copies of the lowest tops. A second search began from a low pose of SiHCl* that DFT had relaxed, and DFT also tried pulling that apart. DFT tried 2 of the lowest paths, and a lower one may exist. Moves between sites and conformers are taken to be faster than the step. One calculator jumped between all these structures, which is the likely cause of any warning on its trajectory's energy.", "known_errors": ["Against 15 barriers of small molecules on Ru, Rh, Ir and NiAl, derived from measurements (three are those of functionals that match molecular beams, one of them RPBE), the mean absolute error was 0.41 eV (46% of the mean size) in rev-vdW-DF2, 0.50 (55%) in r²SCAN+rVV10, 0.35 (39%) in optB88-vdW and 0.16 (18%) in RPBE. On average rev-vdW-DF2 put the 7 from the gas 0.56 eV (77%) too low, the 5 splittings on the surface 0.29 eV (31%) too low and the 3 recombinations 0.28 eV (22%) too high. In rev-vdW-DF2, 29 differences between them of over 0.2 eV (0.87 on average) were 58% off, and 86% had the right sign. So rev-vdW-DF2 missed our pass mark (0.2 eV and 25%, with differences under 50% off and 85% right in sign). RPBE met it. Trends between faces are barely tested. No measured case had a halogen, a precursor or a large ligand, or was on Mo or a silicide.", "A random 162 steps were searched again on PET-MAD alone, about three times as hard and from another seed. In rev-vdW-DF2 its top was over 0.1 eV lower (about 14% of a typical barrier) in 24, and that much higher in 11. Only 10 of the lower ones were converged saddles that lead to the products, and those were at most 0.5 eV lower.", "As a test of the program alone, VASP made r²SCAN+rVV10 single points on the same structures for 1099 steps of smaller fragments without spin. Its barriers differed from our DFT code's by a mean 0.004 eV (0.6% of their mean size), and by at most 0.03."], "outcome": "On the lowest proposed path DFT found no saddle, and its start relaxed straight to the products. The top is no stationary point: DFT relaxed it with its reacting coordinates held where PET-MAD's path was highest, and with springs on any other bond within the adsorbate that was about to part.", "top_above_the_reactants_eV": {"r²SCAN+rVV10": 0.26, "optB88-vdW": 0.36, "RPBE": 0.3}, "reaction_energy_eV": {"rev-vdW-DF2": -0.01, "r²SCAN+rVV10": -0.04, "optB88-vdW": 0.03, "RPBE": -0.16, "range": "0.19 eV, of values near zero (0.07 eV without RPBE)", "signs": "too near zero to tell"}, "rates": {"about": "By transition-state theory, at kT/h over the highest in free energy of the top and the two sides, with no tunnelling, diffusion or count of equivalent paths. Where two fragments meet, a constant is per site, and is to be multiplied by both coverages. The adsorbate's atoms vibrate harmonically on a rigid slab, with imaginary modes and those under 50 cm⁻¹ raised to that, which understates the entropy of what is loosely bound.", "°C": [200, 300, 400], "forward": {"rev-vdW-DF2_zero_point_change_to_the_top_eV": -0.03, "rev-vdW-DF2_prefactor_over_the_top_at_300_°C_per_s": "2.1e+12", "log10_rate_constant_per_s": {"rev-vdW-DF2": [9.7, 10.2, 10.6], "r²SCAN+rVV10": [9.8, 10.3, 10.6], "optB88-vdW": [8.7, 9.4, 9.9], "RPBE": [9.4, 10.0, 10.3], "range": [1.1, 0.9, 0.7], "range_without_RPBE": [1.1, 0.9, 0.7]}}, "backward": {"rev-vdW-DF2_zero_point_change_to_the_top_eV": 0.0, "rev-vdW-DF2_prefactor_over_the_top_at_300_°C_per_s": "2.5e+12", "log10_rate_constant_per_s": {"rev-vdW-DF2": [9.4, 10.0, 10.3], "r²SCAN+rVV10": [9.2, 9.8, 10.2], "optB88-vdW": [8.9, 9.5, 9.9], "RPBE": [7.6, 8.5, 9.0], "range": [1.8, 1.5, 1.3], "range_without_RPBE": [0.5, 0.5, 0.4]}}}, "in_rev-vdW-DF2": {"apart": {"SiHCl*": "Si to 2 Ir", "Cl*": "Cl to 1 Si", "SiH*": "Si to 4 Ir and 2 Si"}, "along_the_path": {"top": {"eV_against_the_top_on_the_structures_mesh": 0.0, "parting_Si1–Cl3_Å": 2.63, "bonded": "Si to 2 Ir and 2 Si; Cl to 1 Si"}, "after": {"eV_against_the_top_on_the_structures_mesh": -0.44, "parting_Si1–Cl3_Å": 3.88, "bonded": "Si to 3 Ir and 2 Si; Cl to 1 Si"}}, "at_the_top": {"bonds_to_the_slab_Å": {"Si1–Ir(s)": [2.32, 2.36], "Si1–Si(s)": [2.74, 2.86], "Cl3–Si(s)": [2.22]}, "own_bonds_Å": {"Si1–H2": 1.49, "Si1–Cl3": 2.63}, "bader_charge_e": 0.29, "bader_charges_e": {"Si1": 1.59, "H2": -0.6, "Cl3": -0.69}, "work_function_eV": {"clean": 4.95, "with_it": 4.9}, "d_band_centre_of_the_bonded_atoms_when_clean_eV": -2.11, "largest_move_of_a_slab_atom_Å": 0.22, "wavenumbers_cm-1": "76i 98 108 249 271 363 512 575 2121", "structure_Å": "Si1 0.00 0.00 1.04; H2 -0.69 0.28 2.34; Cl3 1.95 -1.15 2.37; Si(s) -0.77 0.73 -1.61; Ir(s) -0.11 -1.51 -0.71; Ir(s) 1.44 1.04 -0.51; Si(s) 2.32 -1.19 0.18"}}, "notes": ["Another path has a saddle in rev-vdW-DF2, at +0.10 eV from this top."], "run_times": ["a search for a fragment's poses with the learned potential PET-MAD (99 atoms): 184 s on 16 vCPUs (AMD EPYC).", "a search for a step's saddles with the learned potential PET-MAD, 2 runs (99 atoms): 375 to 571 s each on 16 vCPUs (AMD EPYC).", "rev-vdW-DF2 search for a saddle and its ends in our DFT code, with the learned potential PET-MAD choosing the steps, 3 runs (99 atoms): 2,097 to 2,327 s each on 16 vCPUs (Intel Xeon).", "rev-vdW-DF2 relaxation of a slab in our DFT code (96 atoms): 55 s on 16 vCPUs (AMD EPYC).", "rev-vdW-DF2 single point on a slab in our DFT code, with a search for lower electronic states, 3 runs (96 to 99 atoms): 24 to 259 s each on 16 vCPUs (AMD EPYC).", "r²SCAN+rVV10 single point on a slab in our DFT code, with a search for lower electronic states, 2 runs (96 to 99 atoms): 126 to 174 s each on 16 vCPUs (AMD EPYC).", "optB88-vdW single point on a slab in our DFT code, with a search for lower electronic states, 2 runs (96 to 99 atoms): 24 to 109 s each on 16 vCPUs (AMD EPYC, Intel Xeon).", "RPBE single point on a slab in our DFT code, with a search for lower electronic states, 2 runs (96 to 99 atoms): 22 to 30 s each on 16 vCPUs (AMD EPYC).", "searches for saddles and their ends with a learned potential, and not DFT (99 atoms): 25 s on one shared H100.", "rev-vdW-DF2 force constants of an adsorbate by finite differences in our DFT code (99 atoms): 260 s on 16 vCPUs (AMD EPYC)."]}